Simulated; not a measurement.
{"formula": "SrRhF6", "space_group": "R-3", "property": "electric field gradients and quadrupole couplings", "method": {"name": "r²SCAN", "program": "dft", "known_error": "In our tests on 74 crystals, none a known magnet or with a U, 83 quadrupole couplings lay typically 10% from the measured ones, but small ones can be far off, and in four salts with nearly degenerate d orbitals Fe's Mössbauer splittings were mostly 1.6 to 3 times too large."}, "notes": ["The gradients are for atoms at rest. Vzz is the tensor's principal value of largest size. A coupling is the size of eQVzz/h, for the isotope's tabulated quadrupole moment Q (Stone, IAEA, INDC(NDS)-0833, 2021).", "The gradients are those of the magnetic state, whose order, uneven filling of the orbitals or slight distortion can give a site a gradient or an asymmetry that the structure's symmetry forbids. Where it makes a site's atoms differ, the largest is given. An NQR line leaves out the hyperfine field of that order, which would split it.", "The remaining notes are on the crystal's structure and ground state.", "r²SCAN can choose the wrong magnetic order, or give one to a crystal that really has none."], "caution": "The crystal's structure or ground state is in some doubt; see the notes after the results.", "values": {"sites": {"Sr": {"Vzz_1e21_V_per_m2": -0.34, "asymmetry": 0.0, "Vzz_axis": "along c", "isotope": "87Sr", "quadrupole_coupling_size_MHz": 2.5, "highest_NQR_line_MHz": 0.416}, "Rh": {"Vzz_1e21_V_per_m2": 24.6, "asymmetry": 0.0}, "F": {"Vzz_1e21_V_per_m2": 16.5, "asymmetry": 0.2}}}, "structure": {"cell": {"a": 5.316, "c": 15.145}, "sites": [["Sr", "3a", 0, 0, 0], ["Rh", "3b", 0, 0, 0.5], ["F", "18f", 0.0284, 0.3039, 0.4254]], "relaxed_in": "r²SCAN", "starting_structure": "a calculated one from the Alexandria database"}, "ground_state": {"method": "r²SCAN", "program": "dft", "energy_above_hull_meV_per_atom": 36, "magnetic_order": "ferromagnetic", "kind_of_order_is_decided_in_this_method": false}, "notes_on_the_results": {"notes": ["The remaining notes are on the crystal's structure and ground state.", "The crystal lies 36 meV per atom above another structure of this formula, one built by analogy with a form of BaIrF₆, in space group R-3 too but with its atoms arranged differently.", "Another structure of this formula, one from the Materials Project in space group R-3m, lies 30 meV per atom below the crystal.", "The magnetic order is undecided, since the lowest states are too close to rank with confidence.", "The gap depends on the order: in r²SCAN and on the same k-points, another state, with opposed spins and no net moment, has a gap that is 0.13 eV wider.", "Without a U, the gap in r²SCAN of a compound with moments on an open d shell can be several times too narrow.", "The ground state leaves out spin–orbit coupling, which is strong on Rh, and can change or remove the moments, and with them the order and any gap."]}, "run_times": {"this_property": ["r²SCAN single point with electric field gradients (8 atoms, 400 k-points, spin-polarised): 31 s on 4 vCPUs (AMD EPYC)."]}}